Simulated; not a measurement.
{"series": "O K edges: oxygen vacancies in amorphous In–Ga–Zn oxides with In:Ga = 1:3", "what_changes": "Zn's share of the cations, and the rate of cooling where the members' names differ in it", "about": "These values are gathered from the members' own records, and the series may have further members that aren't given here. A pair of members is compared in the methods that have both. The methods disagree on it if two put it in opposite orders, each by more than any stated margin, and it's otherwise too close to tell if one is within that margin. Signs are counted likewise. A percentage is null where the mean size is within the margin. Agreement between methods doesn't show that they're right.", "quantities": [{"quantity": "the mean over a film of the change from the perfect film in the edge of the most changed O within 4 Å at charge +2, in eV", "methods_and_checks": ["Plane-wave PAW DFT in VASP 6.6.1, with the potentials In_d, Ga_d_GW, Zn, O and H, at 450 eV, in a periodic amorphous cell of about 72 metal atoms, made self-consistent at the one k-point (¼, ¼, ¼). Each run begins with a rough one in PBEsol, which in a charged cell gives a BRMIX warning, as it starts from neutral atoms. Every run is a single point at a structure that r²SCAN relaxed in our DFT code, in a cell that a learned potential had quenched. A defect's structure is a minimum from a search about one site. It needn't be the lowest there, nor its charge the stable one. The cell has one defect for about 100 O, and a uniform background cancels any charge. Its O are matched to the perfect film's by the least movement, which also names any vacant site, and a distance from the defect is from the nearest of that site and its H. The O K edge is the absorption of X-rays by one O's 1s electron, in the dipole approximation, as the mean of three polarisations. The cell is made self-consistent, without spin, with a whole 1s electron or half of one taken from that O and from the cell, in the meta-GGA r²SCAN or LAK. With that density held, the empty levels are found at four special k-points. A line's energy is its level, plus the cost in total energy of the whole hole in the same functional, plus one constant for each method, which puts crystalline ZnO's highest peak at 537.6 eV, the median of seven published spectra, which span 1.1 eV. Lines are Gaussians, 1 eV wide at half height, and there are no vibrations or excitations of a second electron. Everything is for 528 to 548 eV. The edge is where the cross-section first reaches 0.25 Mb, the mean energy is weighted by it, and a peak is a maximum that stands out by 3% of the highest. An initial-state shift is the depth of r²SCAN's 1s level with no hole, less the mean in the perfect cell. For that, the levels of the half of the atoms that lie furthest from the defect are aligned with the perfect cell's. The O is the hydroxyl's, or at a vacancy the one within 4 Å whose level the vacancy changes most, up or down. It's compared with the O at the same site of the perfect film. A film's spectrum would be the mean over all its O. In, Ga and Zn count as bonded to O within 2.65, 2.35 and 2.5 Å, and to H within 2.45, 2.2 and 2.25, and H to O within 1.3. At three sites in r²SCAN with a whole hole, a 3×3×3 mesh in place of the four k-points changed the cross-section by 1% on average, and moved the edge and peaks by at most 0.1 eV, though a faint peak can come or go. No larger cell was tried, and no second code has repeated a spectrum. Six measured peaks of crystalline β-Ga₂O₃, In₂O₃ and Mg(OH)₂ were compared with our nearest ones. On the scale that we had fixed beforehand, from the highest peaks of ZnO and MgO, r²SCAN's with a whole hole were 1.0 eV off on average, or 30% of the peaks' spacing, which misses our bar of 15%. That matched different peaks of MgO, so after seeing the spectra we set the scale here on ZnO alone. On it the miss is 0.5 eV (15%) with a whole hole in either functional, which is no fresh test. Half a hole does as well on the oxides, but gives no separate first peak in the hydroxide. The heights weren't checked, and we found no measured spectrum of a film like these or of a defect. Sites with no such form, which can be most of them, give no value. Two sites that lead to one form count once, and a quantity is over those that have it in all its methods. The methods share their atoms, so they can agree on a difference that is only the sample's scatter."], "members": [{"member": "In:Ga:Zn = 1:3:2, cooled at 10 K/ps", "note": "Over 33 values, with a standard error of about 0.09. In 11, the form leaves a lasting rearrangement of the film. In 5, the form lies over another that a wider search found at its site.", "r²SCAN, whole hole": -0.13, "r²SCAN, half a hole": -0.19, "LAK, whole hole": -0.17}, {"member": "In:Ga:Zn = 1:3:6, cooled at 10 K/ps", "note": "Over 37 values, with a standard error of about 0.07. In 10, the form lies over another that a wider search found at its site. In 20, the form leaves a lasting rearrangement of the film. In 1, the form relaxes to another structure in HSE06.", "r²SCAN, whole hole": -0.13, "r²SCAN, half a hole": -0.17, "LAK, whole hole": -0.17}], "agreement": {"margin": 0.13, "all methods": {"on_each_member's_sign": {"agree": 0, "disagree": 0, "too_close_to_tell": 2}, "on_each_pair's_order": {"agree": 0, "disagree": 0, "too_close_to_tell": 1}}, "r²SCAN, half a hole against r²SCAN, whole hole": {"on_each_member's_sign": {"agree": 0, "disagree": 0, "too_close_to_tell": 2}, "on_each_pair's_order": {"agree": 0, "disagree": 0, "too_close_to_tell": 1}, "mean_difference": -0.05, "mean_absolute_difference_as_percent_of_the_mean_size": null, "mean_absolute_difference_in_changes_between_members_as_percent_of_their_mean_size": null}, "LAK, whole hole against r²SCAN, whole hole": {"on_each_member's_sign": {"agree": 0, "disagree": 0, "too_close_to_tell": 2}, "on_each_pair's_order": {"agree": 0, "disagree": 0, "too_close_to_tell": 1}, "mean_difference": -0.04, "mean_absolute_difference_as_percent_of_the_mean_size": null, "mean_absolute_difference_in_changes_between_members_as_percent_of_their_mean_size": null}}}, {"quantity": "the mean over a film of the change from the perfect film in the edge of the most changed O within 4 Å at charge 0, in eV", "methods_and_checks": ["Plane-wave PAW DFT in VASP 6.6.1, with the potentials In_d, Ga_d_GW, Zn, O and H, at 450 eV, in a periodic amorphous cell of about 72 metal atoms, made self-consistent at the one k-point (¼, ¼, ¼). Each run begins with a rough one in PBEsol, which in a charged cell gives a BRMIX warning, as it starts from neutral atoms. Every run is a single point at a structure that r²SCAN relaxed in our DFT code, in a cell that a learned potential had quenched. A defect's structure is a minimum from a search about one site. It needn't be the lowest there, nor its charge the stable one. The cell has one defect for about 100 O, and a uniform background cancels any charge. Its O are matched to the perfect film's by the least movement, which also names any vacant site, and a distance from the defect is from the nearest of that site and its H. The O K edge is the absorption of X-rays by one O's 1s electron, in the dipole approximation, as the mean of three polarisations. The cell is made self-consistent, without spin, with a whole 1s electron or half of one taken from that O and from the cell, in the meta-GGA r²SCAN or LAK. With that density held, the empty levels are found at four special k-points. A line's energy is its level, plus the cost in total energy of the whole hole in the same functional, plus one constant for each method, which puts crystalline ZnO's highest peak at 537.6 eV, the median of seven published spectra, which span 1.1 eV. Lines are Gaussians, 1 eV wide at half height, and there are no vibrations or excitations of a second electron. Everything is for 528 to 548 eV. The edge is where the cross-section first reaches 0.25 Mb, the mean energy is weighted by it, and a peak is a maximum that stands out by 3% of the highest. An initial-state shift is the depth of r²SCAN's 1s level with no hole, less the mean in the perfect cell. For that, the levels of the half of the atoms that lie furthest from the defect are aligned with the perfect cell's. The O is the hydroxyl's, or at a vacancy the one within 4 Å whose level the vacancy changes most, up or down. It's compared with the O at the same site of the perfect film. A film's spectrum would be the mean over all its O. In, Ga and Zn count as bonded to O within 2.65, 2.35 and 2.5 Å, and to H within 2.45, 2.2 and 2.25, and H to O within 1.3. At three sites in r²SCAN with a whole hole, a 3×3×3 mesh in place of the four k-points changed the cross-section by 1% on average, and moved the edge and peaks by at most 0.1 eV, though a faint peak can come or go. No larger cell was tried, and no second code has repeated a spectrum. Six measured peaks of crystalline β-Ga₂O₃, In₂O₃ and Mg(OH)₂ were compared with our nearest ones. On the scale that we had fixed beforehand, from the highest peaks of ZnO and MgO, r²SCAN's with a whole hole were 1.0 eV off on average, or 30% of the peaks' spacing, which misses our bar of 15%. That matched different peaks of MgO, so after seeing the spectra we set the scale here on ZnO alone. On it the miss is 0.5 eV (15%) with a whole hole in either functional, which is no fresh test. Half a hole does as well on the oxides, but gives no separate first peak in the hydroxide. The heights weren't checked, and we found no measured spectrum of a film like these or of a defect. Sites with no such form, which can be most of them, give no value. Two sites that lead to one form count once, and a quantity is over those that have it in all its methods. The methods share their atoms, so they can agree on a difference that is only the sample's scatter."], "members": [{"member": "In:Ga:Zn = 1:3:2, cooled at 10 K/ps", "note": "Over 32 values, with a standard error of about 0.06. In 1, the form lies over another that a wider search found at its site. In 2, the form leaves a lasting rearrangement of the film.", "r²SCAN, whole hole": -0.19, "r²SCAN, half a hole": -0.3, "LAK, whole hole": -0.2}, {"member": "In:Ga:Zn = 1:3:6, cooled at 10 K/ps", "note": "Over 33 values, with a standard error of about 0.05. In 4, the form leaves a lasting rearrangement of the film. In 1, the form lies over another that a wider search found at its site. In 3, the form is shallow in r²SCAN, and may ionise in a larger cell.", "r²SCAN, whole hole": -0.29, "r²SCAN, half a hole": -0.38, "LAK, whole hole": -0.28}], "agreement": {"margin": 0.09, "all methods": {"on_each_member's_sign": {"agree": 2, "disagree": 0}, "on_each_pair's_order": {"agree": 0, "disagree": 0, "too_close_to_tell": 1}}, "r²SCAN, half a hole against r²SCAN, whole hole": {"on_each_member's_sign": {"agree": 2, "disagree": 0}, "on_each_pair's_order": {"agree": 0, "disagree": 0, "too_close_to_tell": 1}, "mean_difference": -0.1, "mean_absolute_difference_as_percent_of_the_mean_size": 41.7, "mean_absolute_difference_in_changes_between_members_as_percent_of_their_mean_size": 20.0}, "LAK, whole hole against r²SCAN, whole hole": {"on_each_member's_sign": {"agree": 2, "disagree": 0}, "on_each_pair's_order": {"agree": 0, "disagree": 0, "too_close_to_tell": 1}, "mean_difference": 0.0, "mean_absolute_difference_as_percent_of_the_mean_size": 4.2, "mean_absolute_difference_in_changes_between_members_as_percent_of_their_mean_size": 20.0}}}, {"quantity": "the mean over a film of the change from the perfect film in the mean energy of the most changed O within 4 Å at charge +2, in eV", "methods_and_checks": ["Plane-wave PAW DFT in VASP 6.6.1, with the potentials In_d, Ga_d_GW, Zn, O and H, at 450 eV, in a periodic amorphous cell of about 72 metal atoms, made self-consistent at the one k-point (¼, ¼, ¼). Each run begins with a rough one in PBEsol, which in a charged cell gives a BRMIX warning, as it starts from neutral atoms. Every run is a single point at a structure that r²SCAN relaxed in our DFT code, in a cell that a learned potential had quenched. A defect's structure is a minimum from a search about one site. It needn't be the lowest there, nor its charge the stable one. The cell has one defect for about 100 O, and a uniform background cancels any charge. Its O are matched to the perfect film's by the least movement, which also names any vacant site, and a distance from the defect is from the nearest of that site and its H. The O K edge is the absorption of X-rays by one O's 1s electron, in the dipole approximation, as the mean of three polarisations. The cell is made self-consistent, without spin, with a whole 1s electron or half of one taken from that O and from the cell, in the meta-GGA r²SCAN or LAK. With that density held, the empty levels are found at four special k-points. A line's energy is its level, plus the cost in total energy of the whole hole in the same functional, plus one constant for each method, which puts crystalline ZnO's highest peak at 537.6 eV, the median of seven published spectra, which span 1.1 eV. Lines are Gaussians, 1 eV wide at half height, and there are no vibrations or excitations of a second electron. Everything is for 528 to 548 eV. The edge is where the cross-section first reaches 0.25 Mb, the mean energy is weighted by it, and a peak is a maximum that stands out by 3% of the highest. An initial-state shift is the depth of r²SCAN's 1s level with no hole, less the mean in the perfect cell. For that, the levels of the half of the atoms that lie furthest from the defect are aligned with the perfect cell's. The O is the hydroxyl's, or at a vacancy the one within 4 Å whose level the vacancy changes most, up or down. It's compared with the O at the same site of the perfect film. A film's spectrum would be the mean over all its O. In, Ga and Zn count as bonded to O within 2.65, 2.35 and 2.5 Å, and to H within 2.45, 2.2 and 2.25, and H to O within 1.3. At three sites in r²SCAN with a whole hole, a 3×3×3 mesh in place of the four k-points changed the cross-section by 1% on average, and moved the edge and peaks by at most 0.1 eV, though a faint peak can come or go. No larger cell was tried, and no second code has repeated a spectrum. Six measured peaks of crystalline β-Ga₂O₃, In₂O₃ and Mg(OH)₂ were compared with our nearest ones. On the scale that we had fixed beforehand, from the highest peaks of ZnO and MgO, r²SCAN's with a whole hole were 1.0 eV off on average, or 30% of the peaks' spacing, which misses our bar of 15%. That matched different peaks of MgO, so after seeing the spectra we set the scale here on ZnO alone. On it the miss is 0.5 eV (15%) with a whole hole in either functional, which is no fresh test. Half a hole does as well on the oxides, but gives no separate first peak in the hydroxide. The heights weren't checked, and we found no measured spectrum of a film like these or of a defect. Sites with no such form, which can be most of them, give no value. Two sites that lead to one form count once, and a quantity is over those that have it in all its methods. The methods share their atoms, so they can agree on a difference that is only the sample's scatter."], "members": [{"member": "In:Ga:Zn = 1:3:2, cooled at 10 K/ps", "note": "Over 33 values, with a standard error of about 0.04. In 11, the form leaves a lasting rearrangement of the film. In 5, the form lies over another that a wider search found at its site.", "r²SCAN, whole hole": -0.11, "r²SCAN, half a hole": -0.16, "LAK, whole hole": -0.13}, {"member": "In:Ga:Zn = 1:3:6, cooled at 10 K/ps", "note": "Over 37 values, with a standard error of about 0.04. In 10, the form lies over another that a wider search found at its site. In 20, the form leaves a lasting rearrangement of the film. In 1, the form relaxes to another structure in HSE06.", "r²SCAN, whole hole": -0.08, "r²SCAN, half a hole": -0.11, "LAK, whole hole": -0.09}], "agreement": {"margin": 0.06, "all methods": {"on_each_member's_sign": {"agree": 2, "disagree": 0}, "on_each_pair's_order": {"agree": 0, "disagree": 0, "too_close_to_tell": 1}}, "r²SCAN, half a hole against r²SCAN, whole hole": {"on_each_member's_sign": {"agree": 2, "disagree": 0}, "on_each_pair's_order": {"agree": 0, "disagree": 0, "too_close_to_tell": 1}, "mean_difference": -0.04, "mean_absolute_difference_as_percent_of_the_mean_size": 42.1, "mean_absolute_difference_in_changes_between_members_as_percent_of_their_mean_size": null}, "LAK, whole hole against r²SCAN, whole hole": {"on_each_member's_sign": {"agree": 2, "disagree": 0}, "on_each_pair's_order": {"agree": 0, "disagree": 0, "too_close_to_tell": 1}, "mean_difference": -0.015, "mean_absolute_difference_as_percent_of_the_mean_size": 15.8, "mean_absolute_difference_in_changes_between_members_as_percent_of_their_mean_size": null}}}, {"quantity": "the mean over a film of the change from the perfect film in the mean energy of the most changed O within 4 Å at charge 0, in eV", "methods_and_checks": ["Plane-wave PAW DFT in VASP 6.6.1, with the potentials In_d, Ga_d_GW, Zn, O and H, at 450 eV, in a periodic amorphous cell of about 72 metal atoms, made self-consistent at the one k-point (¼, ¼, ¼). Each run begins with a rough one in PBEsol, which in a charged cell gives a BRMIX warning, as it starts from neutral atoms. Every run is a single point at a structure that r²SCAN relaxed in our DFT code, in a cell that a learned potential had quenched. A defect's structure is a minimum from a search about one site. It needn't be the lowest there, nor its charge the stable one. The cell has one defect for about 100 O, and a uniform background cancels any charge. Its O are matched to the perfect film's by the least movement, which also names any vacant site, and a distance from the defect is from the nearest of that site and its H. The O K edge is the absorption of X-rays by one O's 1s electron, in the dipole approximation, as the mean of three polarisations. The cell is made self-consistent, without spin, with a whole 1s electron or half of one taken from that O and from the cell, in the meta-GGA r²SCAN or LAK. With that density held, the empty levels are found at four special k-points. A line's energy is its level, plus the cost in total energy of the whole hole in the same functional, plus one constant for each method, which puts crystalline ZnO's highest peak at 537.6 eV, the median of seven published spectra, which span 1.1 eV. Lines are Gaussians, 1 eV wide at half height, and there are no vibrations or excitations of a second electron. Everything is for 528 to 548 eV. The edge is where the cross-section first reaches 0.25 Mb, the mean energy is weighted by it, and a peak is a maximum that stands out by 3% of the highest. An initial-state shift is the depth of r²SCAN's 1s level with no hole, less the mean in the perfect cell. For that, the levels of the half of the atoms that lie furthest from the defect are aligned with the perfect cell's. The O is the hydroxyl's, or at a vacancy the one within 4 Å whose level the vacancy changes most, up or down. It's compared with the O at the same site of the perfect film. A film's spectrum would be the mean over all its O. In, Ga and Zn count as bonded to O within 2.65, 2.35 and 2.5 Å, and to H within 2.45, 2.2 and 2.25, and H to O within 1.3. At three sites in r²SCAN with a whole hole, a 3×3×3 mesh in place of the four k-points changed the cross-section by 1% on average, and moved the edge and peaks by at most 0.1 eV, though a faint peak can come or go. No larger cell was tried, and no second code has repeated a spectrum. Six measured peaks of crystalline β-Ga₂O₃, In₂O₃ and Mg(OH)₂ were compared with our nearest ones. On the scale that we had fixed beforehand, from the highest peaks of ZnO and MgO, r²SCAN's with a whole hole were 1.0 eV off on average, or 30% of the peaks' spacing, which misses our bar of 15%. That matched different peaks of MgO, so after seeing the spectra we set the scale here on ZnO alone. On it the miss is 0.5 eV (15%) with a whole hole in either functional, which is no fresh test. Half a hole does as well on the oxides, but gives no separate first peak in the hydroxide. The heights weren't checked, and we found no measured spectrum of a film like these or of a defect. Sites with no such form, which can be most of them, give no value. Two sites that lead to one form count once, and a quantity is over those that have it in all its methods. The methods share their atoms, so they can agree on a difference that is only the sample's scatter."], "members": [{"member": "In:Ga:Zn = 1:3:2, cooled at 10 K/ps", "note": "Over 32 values, with a standard error of about 0.04. In 1, the form lies over another that a wider search found at its site. In 2, the form leaves a lasting rearrangement of the film.", "r²SCAN, whole hole": 0.02, "r²SCAN, half a hole": -0.04, "LAK, whole hole": 0.01}, {"member": "In:Ga:Zn = 1:3:6, cooled at 10 K/ps", "note": "Over 33 values, with a standard error of about 0.03. In 4, the form leaves a lasting rearrangement of the film. In 1, the form lies over another that a wider search found at its site. In 3, the form is shallow in r²SCAN, and may ionise in a larger cell.", "r²SCAN, whole hole": -0.05, "r²SCAN, half a hole": -0.13, "LAK, whole hole": -0.05}], "agreement": {"margin": 0.06, "all methods": {"on_each_member's_sign": {"agree": 0, "disagree": 0, "too_close_to_tell": 2}, "on_each_pair's_order": {"agree": 0, "disagree": 0, "too_close_to_tell": 1}}, "r²SCAN, half a hole against r²SCAN, whole hole": {"on_each_member's_sign": {"agree": 0, "disagree": 0, "too_close_to_tell": 2}, "on_each_pair's_order": {"agree": 1, "disagree": 0}, "mean_difference": -0.07, "mean_absolute_difference_as_percent_of_the_mean_size": null, "mean_absolute_difference_in_changes_between_members_as_percent_of_their_mean_size": 28.6}, "LAK, whole hole against r²SCAN, whole hole": {"on_each_member's_sign": {"agree": 0, "disagree": 0, "too_close_to_tell": 2}, "on_each_pair's_order": {"agree": 0, "disagree": 0, "too_close_to_tell": 1}, "mean_difference": -0.005, "mean_absolute_difference_as_percent_of_the_mean_size": null, "mean_absolute_difference_in_changes_between_members_as_percent_of_their_mean_size": 14.3}}}, {"quantity": "the mean over a film of the edge of the most changed O within 4 Å at charge +2, in eV", "methods_and_checks": ["Plane-wave PAW DFT in VASP 6.6.1, with the potentials In_d, Ga_d_GW, Zn, O and H, at 450 eV, in a periodic amorphous cell of about 72 metal atoms, made self-consistent at the one k-point (¼, ¼, ¼). Each run begins with a rough one in PBEsol, which in a charged cell gives a BRMIX warning, as it starts from neutral atoms. Every run is a single point at a structure that r²SCAN relaxed in our DFT code, in a cell that a learned potential had quenched. A defect's structure is a minimum from a search about one site. It needn't be the lowest there, nor its charge the stable one. The cell has one defect for about 100 O, and a uniform background cancels any charge. Its O are matched to the perfect film's by the least movement, which also names any vacant site, and a distance from the defect is from the nearest of that site and its H. The O K edge is the absorption of X-rays by one O's 1s electron, in the dipole approximation, as the mean of three polarisations. The cell is made self-consistent, without spin, with a whole 1s electron or half of one taken from that O and from the cell, in the meta-GGA r²SCAN or LAK. With that density held, the empty levels are found at four special k-points. A line's energy is its level, plus the cost in total energy of the whole hole in the same functional, plus one constant for each method, which puts crystalline ZnO's highest peak at 537.6 eV, the median of seven published spectra, which span 1.1 eV. Lines are Gaussians, 1 eV wide at half height, and there are no vibrations or excitations of a second electron. Everything is for 528 to 548 eV. The edge is where the cross-section first reaches 0.25 Mb, the mean energy is weighted by it, and a peak is a maximum that stands out by 3% of the highest. An initial-state shift is the depth of r²SCAN's 1s level with no hole, less the mean in the perfect cell. For that, the levels of the half of the atoms that lie furthest from the defect are aligned with the perfect cell's. The O is the hydroxyl's, or at a vacancy the one within 4 Å whose level the vacancy changes most, up or down. It's compared with the O at the same site of the perfect film. A film's spectrum would be the mean over all its O. In, Ga and Zn count as bonded to O within 2.65, 2.35 and 2.5 Å, and to H within 2.45, 2.2 and 2.25, and H to O within 1.3. At three sites in r²SCAN with a whole hole, a 3×3×3 mesh in place of the four k-points changed the cross-section by 1% on average, and moved the edge and peaks by at most 0.1 eV, though a faint peak can come or go. No larger cell was tried, and no second code has repeated a spectrum. Six measured peaks of crystalline β-Ga₂O₃, In₂O₃ and Mg(OH)₂ were compared with our nearest ones. On the scale that we had fixed beforehand, from the highest peaks of ZnO and MgO, r²SCAN's with a whole hole were 1.0 eV off on average, or 30% of the peaks' spacing, which misses our bar of 15%. That matched different peaks of MgO, so after seeing the spectra we set the scale here on ZnO alone. On it the miss is 0.5 eV (15%) with a whole hole in either functional, which is no fresh test. Half a hole does as well on the oxides, but gives no separate first peak in the hydroxide. The heights weren't checked, and we found no measured spectrum of a film like these or of a defect. Sites with no such form, which can be most of them, give no value. Two sites that lead to one form count once, and a quantity is over those that have it in all its methods. The methods share their atoms, so they can agree on a difference that is only the sample's scatter."], "members": [{"member": "In:Ga:Zn = 1:3:2, cooled at 10 K/ps", "note": "Over 33 values, with a standard error of about 0.09. In 11, the form leaves a lasting rearrangement of the film. In 5, the form lies over another that a wider search found at its site.", "r²SCAN, whole hole": 532.16, "r²SCAN, half a hole": 532.1, "LAK, whole hole": 532.07}, {"member": "In:Ga:Zn = 1:3:6, cooled at 10 K/ps", "note": "Over 37 values, with a standard error of about 0.08. In 10, the form lies over another that a wider search found at its site. In 20, the form leaves a lasting rearrangement of the film. In 1, the form relaxes to another structure in HSE06.", "r²SCAN, whole hole": 532.11, "r²SCAN, half a hole": 532.0, "LAK, whole hole": 531.98}], "agreement": {"margin": 0.13, "all methods": {"on_each_member's_sign": {"agree": 2, "disagree": 0}, "on_each_pair's_order": {"agree": 0, "disagree": 0, "too_close_to_tell": 1}}, "r²SCAN, half a hole against r²SCAN, whole hole": {"on_each_member's_sign": {"agree": 2, "disagree": 0}, "on_each_pair's_order": {"agree": 0, "disagree": 0, "too_close_to_tell": 1}, "mean_difference": -0.085, "mean_absolute_difference_as_percent_of_the_mean_size": 0.0, "mean_absolute_difference_in_changes_between_members_as_percent_of_their_mean_size": null}, "LAK, whole hole against r²SCAN, whole hole": {"on_each_member's_sign": {"agree": 2, "disagree": 0}, "on_each_pair's_order": {"agree": 0, "disagree": 0, "too_close_to_tell": 1}, "mean_difference": -0.11, "mean_absolute_difference_as_percent_of_the_mean_size": 0.0, "mean_absolute_difference_in_changes_between_members_as_percent_of_their_mean_size": null}}}, {"quantity": "the mean over a film of the edge of the most changed O within 4 Å at charge 0, in eV", "methods_and_checks": ["Plane-wave PAW DFT in VASP 6.6.1, with the potentials In_d, Ga_d_GW, Zn, O and H, at 450 eV, in a periodic amorphous cell of about 72 metal atoms, made self-consistent at the one k-point (¼, ¼, ¼). Each run begins with a rough one in PBEsol, which in a charged cell gives a BRMIX warning, as it starts from neutral atoms. Every run is a single point at a structure that r²SCAN relaxed in our DFT code, in a cell that a learned potential had quenched. A defect's structure is a minimum from a search about one site. It needn't be the lowest there, nor its charge the stable one. The cell has one defect for about 100 O, and a uniform background cancels any charge. Its O are matched to the perfect film's by the least movement, which also names any vacant site, and a distance from the defect is from the nearest of that site and its H. The O K edge is the absorption of X-rays by one O's 1s electron, in the dipole approximation, as the mean of three polarisations. The cell is made self-consistent, without spin, with a whole 1s electron or half of one taken from that O and from the cell, in the meta-GGA r²SCAN or LAK. With that density held, the empty levels are found at four special k-points. A line's energy is its level, plus the cost in total energy of the whole hole in the same functional, plus one constant for each method, which puts crystalline ZnO's highest peak at 537.6 eV, the median of seven published spectra, which span 1.1 eV. Lines are Gaussians, 1 eV wide at half height, and there are no vibrations or excitations of a second electron. Everything is for 528 to 548 eV. The edge is where the cross-section first reaches 0.25 Mb, the mean energy is weighted by it, and a peak is a maximum that stands out by 3% of the highest. An initial-state shift is the depth of r²SCAN's 1s level with no hole, less the mean in the perfect cell. For that, the levels of the half of the atoms that lie furthest from the defect are aligned with the perfect cell's. The O is the hydroxyl's, or at a vacancy the one within 4 Å whose level the vacancy changes most, up or down. It's compared with the O at the same site of the perfect film. A film's spectrum would be the mean over all its O. In, Ga and Zn count as bonded to O within 2.65, 2.35 and 2.5 Å, and to H within 2.45, 2.2 and 2.25, and H to O within 1.3. At three sites in r²SCAN with a whole hole, a 3×3×3 mesh in place of the four k-points changed the cross-section by 1% on average, and moved the edge and peaks by at most 0.1 eV, though a faint peak can come or go. No larger cell was tried, and no second code has repeated a spectrum. Six measured peaks of crystalline β-Ga₂O₃, In₂O₃ and Mg(OH)₂ were compared with our nearest ones. On the scale that we had fixed beforehand, from the highest peaks of ZnO and MgO, r²SCAN's with a whole hole were 1.0 eV off on average, or 30% of the peaks' spacing, which misses our bar of 15%. That matched different peaks of MgO, so after seeing the spectra we set the scale here on ZnO alone. On it the miss is 0.5 eV (15%) with a whole hole in either functional, which is no fresh test. Half a hole does as well on the oxides, but gives no separate first peak in the hydroxide. The heights weren't checked, and we found no measured spectrum of a film like these or of a defect. Sites with no such form, which can be most of them, give no value. Two sites that lead to one form count once, and a quantity is over those that have it in all its methods. The methods share their atoms, so they can agree on a difference that is only the sample's scatter."], "members": [{"member": "In:Ga:Zn = 1:3:2, cooled at 10 K/ps", "note": "Over 32 values, with a standard error of about 0.07. In 1, the form lies over another that a wider search found at its site. In 2, the form leaves a lasting rearrangement of the film.", "r²SCAN, whole hole": 532.27, "r²SCAN, half a hole": 532.19, "LAK, whole hole": 532.18}, {"member": "In:Ga:Zn = 1:3:6, cooled at 10 K/ps", "note": "Over 33 values, with a standard error of about 0.10. In 4, the form leaves a lasting rearrangement of the film. In 1, the form lies over another that a wider search found at its site. In 3, the form is shallow in r²SCAN, and may ionise in a larger cell.", "r²SCAN, whole hole": 531.91, "r²SCAN, half a hole": 531.75, "LAK, whole hole": 531.81}], "agreement": {"margin": 0.14, "all methods": {"on_each_member's_sign": {"agree": 2, "disagree": 0}, "on_each_pair's_order": {"agree": 1, "disagree": 0}}, "r²SCAN, half a hole against r²SCAN, whole hole": {"on_each_member's_sign": {"agree": 2, "disagree": 0}, "on_each_pair's_order": {"agree": 1, "disagree": 0}, "mean_difference": -0.12, "mean_absolute_difference_as_percent_of_the_mean_size": 0.0, "mean_absolute_difference_in_changes_between_members_as_percent_of_their_mean_size": 22.2}, "LAK, whole hole against r²SCAN, whole hole": {"on_each_member's_sign": {"agree": 2, "disagree": 0}, "on_each_pair's_order": {"agree": 1, "disagree": 0}, "mean_difference": -0.095, "mean_absolute_difference_as_percent_of_the_mean_size": 0.0, "mean_absolute_difference_in_changes_between_members_as_percent_of_their_mean_size": 2.8}}}, {"quantity": "the mean over a film of the mean energy of the most changed O within 4 Å at charge +2, in eV", "methods_and_checks": ["Plane-wave PAW DFT in VASP 6.6.1, with the potentials In_d, Ga_d_GW, Zn, O and H, at 450 eV, in a periodic amorphous cell of about 72 metal atoms, made self-consistent at the one k-point (¼, ¼, ¼). Each run begins with a rough one in PBEsol, which in a charged cell gives a BRMIX warning, as it starts from neutral atoms. Every run is a single point at a structure that r²SCAN relaxed in our DFT code, in a cell that a learned potential had quenched. A defect's structure is a minimum from a search about one site. It needn't be the lowest there, nor its charge the stable one. The cell has one defect for about 100 O, and a uniform background cancels any charge. Its O are matched to the perfect film's by the least movement, which also names any vacant site, and a distance from the defect is from the nearest of that site and its H. The O K edge is the absorption of X-rays by one O's 1s electron, in the dipole approximation, as the mean of three polarisations. The cell is made self-consistent, without spin, with a whole 1s electron or half of one taken from that O and from the cell, in the meta-GGA r²SCAN or LAK. With that density held, the empty levels are found at four special k-points. A line's energy is its level, plus the cost in total energy of the whole hole in the same functional, plus one constant for each method, which puts crystalline ZnO's highest peak at 537.6 eV, the median of seven published spectra, which span 1.1 eV. Lines are Gaussians, 1 eV wide at half height, and there are no vibrations or excitations of a second electron. Everything is for 528 to 548 eV. The edge is where the cross-section first reaches 0.25 Mb, the mean energy is weighted by it, and a peak is a maximum that stands out by 3% of the highest. An initial-state shift is the depth of r²SCAN's 1s level with no hole, less the mean in the perfect cell. For that, the levels of the half of the atoms that lie furthest from the defect are aligned with the perfect cell's. The O is the hydroxyl's, or at a vacancy the one within 4 Å whose level the vacancy changes most, up or down. It's compared with the O at the same site of the perfect film. A film's spectrum would be the mean over all its O. In, Ga and Zn count as bonded to O within 2.65, 2.35 and 2.5 Å, and to H within 2.45, 2.2 and 2.25, and H to O within 1.3. At three sites in r²SCAN with a whole hole, a 3×3×3 mesh in place of the four k-points changed the cross-section by 1% on average, and moved the edge and peaks by at most 0.1 eV, though a faint peak can come or go. No larger cell was tried, and no second code has repeated a spectrum. Six measured peaks of crystalline β-Ga₂O₃, In₂O₃ and Mg(OH)₂ were compared with our nearest ones. On the scale that we had fixed beforehand, from the highest peaks of ZnO and MgO, r²SCAN's with a whole hole were 1.0 eV off on average, or 30% of the peaks' spacing, which misses our bar of 15%. That matched different peaks of MgO, so after seeing the spectra we set the scale here on ZnO alone. On it the miss is 0.5 eV (15%) with a whole hole in either functional, which is no fresh test. Half a hole does as well on the oxides, but gives no separate first peak in the hydroxide. The heights weren't checked, and we found no measured spectrum of a film like these or of a defect. Sites with no such form, which can be most of them, give no value. Two sites that lead to one form count once, and a quantity is over those that have it in all its methods. The methods share their atoms, so they can agree on a difference that is only the sample's scatter."], "members": [{"member": "In:Ga:Zn = 1:3:2, cooled at 10 K/ps", "note": "Over 33 values, with a standard error of about 0.04. In 11, the form leaves a lasting rearrangement of the film. In 5, the form lies over another that a wider search found at its site.", "r²SCAN, whole hole": 538.55, "r²SCAN, half a hole": 538.86, "LAK, whole hole": 538.51}, {"member": "In:Ga:Zn = 1:3:6, cooled at 10 K/ps", "note": "Over 37 values, with a standard error of about 0.04. In 10, the form lies over another that a wider search found at its site. In 20, the form leaves a lasting rearrangement of the film. In 1, the form relaxes to another structure in HSE06.", "r²SCAN, whole hole": 538.57, "r²SCAN, half a hole": 538.85, "LAK, whole hole": 538.51}], "agreement": {"margin": 0.06, "all methods": {"on_each_member's_sign": {"agree": 2, "disagree": 0}, "on_each_pair's_order": {"agree": 0, "disagree": 0, "too_close_to_tell": 1}}, "r²SCAN, half a hole against r²SCAN, whole hole": {"on_each_member's_sign": {"agree": 2, "disagree": 0}, "on_each_pair's_order": {"agree": 0, "disagree": 0, "too_close_to_tell": 1}, "mean_difference": 0.295, "mean_absolute_difference_as_percent_of_the_mean_size": 0.1, "mean_absolute_difference_in_changes_between_members_as_percent_of_their_mean_size": null}, "LAK, whole hole against r²SCAN, whole hole": {"on_each_member's_sign": {"agree": 2, "disagree": 0}, "on_each_pair's_order": {"agree": 0, "disagree": 0, "too_close_to_tell": 1}, "mean_difference": -0.05, "mean_absolute_difference_as_percent_of_the_mean_size": 0.0, "mean_absolute_difference_in_changes_between_members_as_percent_of_their_mean_size": null}}}, {"quantity": "the mean over a film of the mean energy of the most changed O within 4 Å at charge 0, in eV", "methods_and_checks": ["Plane-wave PAW DFT in VASP 6.6.1, with the potentials In_d, Ga_d_GW, Zn, O and H, at 450 eV, in a periodic amorphous cell of about 72 metal atoms, made self-consistent at the one k-point (¼, ¼, ¼). Each run begins with a rough one in PBEsol, which in a charged cell gives a BRMIX warning, as it starts from neutral atoms. Every run is a single point at a structure that r²SCAN relaxed in our DFT code, in a cell that a learned potential had quenched. A defect's structure is a minimum from a search about one site. It needn't be the lowest there, nor its charge the stable one. The cell has one defect for about 100 O, and a uniform background cancels any charge. Its O are matched to the perfect film's by the least movement, which also names any vacant site, and a distance from the defect is from the nearest of that site and its H. The O K edge is the absorption of X-rays by one O's 1s electron, in the dipole approximation, as the mean of three polarisations. The cell is made self-consistent, without spin, with a whole 1s electron or half of one taken from that O and from the cell, in the meta-GGA r²SCAN or LAK. With that density held, the empty levels are found at four special k-points. A line's energy is its level, plus the cost in total energy of the whole hole in the same functional, plus one constant for each method, which puts crystalline ZnO's highest peak at 537.6 eV, the median of seven published spectra, which span 1.1 eV. Lines are Gaussians, 1 eV wide at half height, and there are no vibrations or excitations of a second electron. Everything is for 528 to 548 eV. The edge is where the cross-section first reaches 0.25 Mb, the mean energy is weighted by it, and a peak is a maximum that stands out by 3% of the highest. An initial-state shift is the depth of r²SCAN's 1s level with no hole, less the mean in the perfect cell. For that, the levels of the half of the atoms that lie furthest from the defect are aligned with the perfect cell's. The O is the hydroxyl's, or at a vacancy the one within 4 Å whose level the vacancy changes most, up or down. It's compared with the O at the same site of the perfect film. A film's spectrum would be the mean over all its O. In, Ga and Zn count as bonded to O within 2.65, 2.35 and 2.5 Å, and to H within 2.45, 2.2 and 2.25, and H to O within 1.3. At three sites in r²SCAN with a whole hole, a 3×3×3 mesh in place of the four k-points changed the cross-section by 1% on average, and moved the edge and peaks by at most 0.1 eV, though a faint peak can come or go. No larger cell was tried, and no second code has repeated a spectrum. Six measured peaks of crystalline β-Ga₂O₃, In₂O₃ and Mg(OH)₂ were compared with our nearest ones. On the scale that we had fixed beforehand, from the highest peaks of ZnO and MgO, r²SCAN's with a whole hole were 1.0 eV off on average, or 30% of the peaks' spacing, which misses our bar of 15%. That matched different peaks of MgO, so after seeing the spectra we set the scale here on ZnO alone. On it the miss is 0.5 eV (15%) with a whole hole in either functional, which is no fresh test. Half a hole does as well on the oxides, but gives no separate first peak in the hydroxide. The heights weren't checked, and we found no measured spectrum of a film like these or of a defect. Sites with no such form, which can be most of them, give no value. Two sites that lead to one form count once, and a quantity is over those that have it in all its methods. The methods share their atoms, so they can agree on a difference that is only the sample's scatter."], "members": [{"member": "In:Ga:Zn = 1:3:2, cooled at 10 K/ps", "note": "Over 32 values, with a standard error of about 0.04. In 1, the form lies over another that a wider search found at its site. In 2, the form leaves a lasting rearrangement of the film.", "r²SCAN, whole hole": 538.68, "r²SCAN, half a hole": 539.0, "LAK, whole hole": 538.64}, {"member": "In:Ga:Zn = 1:3:6, cooled at 10 K/ps", "note": "Over 33 values, with a standard error of about 0.04. In 4, the form leaves a lasting rearrangement of the film. In 1, the form lies over another that a wider search found at its site. In 3, the form is shallow in r²SCAN, and may ionise in a larger cell.", "r²SCAN, whole hole": 538.61, "r²SCAN, half a hole": 538.82, "LAK, whole hole": 538.56}], "agreement": {"margin": 0.06, "all methods": {"on_each_member's_sign": {"agree": 2, "disagree": 0}, "on_each_pair's_order": {"agree": 1, "disagree": 0}}, "r²SCAN, half a hole against r²SCAN, whole hole": {"on_each_member's_sign": {"agree": 2, "disagree": 0}, "on_each_pair's_order": {"agree": 1, "disagree": 0}, "mean_difference": 0.265, "mean_absolute_difference_as_percent_of_the_mean_size": 0.0, "mean_absolute_difference_in_changes_between_members_as_percent_of_their_mean_size": 157.1}, "LAK, whole hole against r²SCAN, whole hole": {"on_each_member's_sign": {"agree": 2, "disagree": 0}, "on_each_pair's_order": {"agree": 1, "disagree": 0}, "mean_difference": -0.045, "mean_absolute_difference_as_percent_of_the_mean_size": 0.0, "mean_absolute_difference_in_changes_between_members_as_percent_of_their_mean_size": 14.3}}}]}